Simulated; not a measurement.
{"formula": "Tb3Pt2Ga9", "space_group": "Immm", "property": "plasma frequency and Fermi velocity", "method": {"name": "r²SCAN", "program": "Our DFT code and BoltzTraP2 26.3.1", "known_error": "In our tests on 28 metals, its plasma frequencies missed the measured ones by 13% in the median and were mostly too high, most of all in the magnets Fe and FeSn, at 1.7 and 2.6 times the measured."}, "notes": ["BoltzTraP2 interpolated the bands from 372 irreducible k-points. The sums over the Fermi surface are at 300 K, without spin–orbit coupling. The plasma frequency is Drude's, unscreened. All electrons are taken to have one mean free path λ, which isn't calculated. Correlations that make electrons heavier are left out.", "The remaining notes are on the crystal's structure and ground state.", "Tb is calculated as trivalent, with its 4f electrons held in the core, so their moment and levels are left out. Its PAW file is pslibrary's, regenerated with an added f projector that was set by agreement with VASP.", "The ground state's values with spin–orbit coupling are our DFT code's without it, plus the changes that VASP finds in r²SCAN, since our DFT code can't add it with our PAW files that hold 4f electrons in the core."], "values": {"plasma_frequency_eV": 3.99, "rms_fermi_velocity_1e5_m_per_s": 6.33, "resistivity_times_mean_free_path_1e-16_ohm_m2": 20.8, "lowest_plasma_frequency_eV": 2.83, "highest_plasma_frequency_eV": 4.52, "resistivity_times_mean_free_path_along_best_axis_1e-16_ohm_m2": 16.2, "resistivity_times_mean_free_path_along_worst_axis_1e-16_ohm_m2": 35.3}, "structure": {"cell": {"a": 4.188, "b": 9.971, "c": 12.257}, "sites": [["Tb", "2a", 0, 0, 0], ["Tb", "4i", 0, 0, 0.3232], ["Pt", "4h", 0, 0.2279, 0.5], ["Ga", "2d", 0.5, 0, 0.5], ["Ga", "8l", 0, 0.2791, 0.1293], ["Ga", "8l", 0, 0.3747, 0.3314]], "relaxed_in": "r²SCAN", "starting_structure": "a calculated one from the Materials Project"}, "ground_state": {"method": "r²SCAN", "program": "our DFT code", "energy_above_hull_meV_per_atom": 11, "magnetic_order_without_4f_moments": "none"}, "notes_on_the_results": {"notes": ["The plasma frequency is 4.52 eV along a, 4.40 along b and 2.83 along c, with a root mean square of 3.99. On their own k-mesh, these sums have 0.28 states per eV and atom at the Fermi level.", "The resistivity times λ is 16.2 × 10⁻¹⁶ Ω m² along a, 18.4 along b and 35.3 along c, with a harmonic mean of 20.8."]}, "run_times": {"this_property": ["Our DFT code, r²SCAN single point with band energies, 5 runs (14 atoms, 192 k-points): from 13 s (bands at 60 k-points) to 26 s (bands at 320 k-points) on 16 vCPUs (AMD EPYC), summing to 1.8 min.", "BoltzTraP2, band interpolation and Boltzmann transport, 3 runs (14 atoms, 5 bands): from 5 s (60 irreducible k-points) to 7 s (372 irreducible k-points) on 4 vCPUs (Intel Xeon), summing to 18 s.", "Together these used 30 vCPU-minutes."]}}